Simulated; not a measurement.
{"formula": "NaLiBa2H6", "space_group": "Fm-3m", "property": "band gap", "method": {"name": "HSE06, without phonons or spin–orbit coupling, but for the values that name the coupling", "program": "dft", "known_error": "In our tests on 150 semiconductors to which it gave 1 to 4 eV, HSE06 missed the measured gap by 0.3 eV on average, and was up to about 1 eV too narrow in ionic ones."}, "values": {"band_gap_eV": 3.15, "gap_type": "direct", "valence_top_at": "X", "conduction_bottom_at": "X", "least_direct_gap_eV": 3.15, "band_gap_with_spin_orbit_eV": 3.15}, "structure": {"cell": {"a": 8.222}, "sites": [["Na", "4a", 0, 0, 0], ["Li", "4b", 0.5, 0.5, 0.5], ["Ba", "8c", 0.25, 0.25, 0.25], ["H", "24e", 0.2621, 0, 0]], "relaxed_in": "r²SCAN", "starting_structure": "a calculated one from the Open Quantum Materials Database"}, "ground_state": {"method": "r²SCAN", "program": "dft", "energy_above_hull_meV_per_atom": 13, "band_gap_eV": 2.76, "magnetic_order": "none"}, "notes_on_the_results": {"notes": ["Spin–orbit coupling doesn't change the gap in r²SCAN on this structure, and so is taken not to change HSE06's."]}, "run_times": {"this_property": ["HSE06 single point (10 atoms, 4×4×4 k-mesh): 5 s on 16 vCPUs (Intel Xeon).", "r²SCAN+SOC single point with band energies (10 atoms, 4×4×4 k-mesh, with a search for the band edges over many further k-points): 5 s on 16 vCPUs (Intel Xeon).", "Together these used 2.7 vCPU-minutes.", "Of these, the runs added for a study of the band edges with spin–orbit coupling (methods run: r²SCAN+SOC) used 80 vCPU-seconds.", "A calculation may also rest on runs that weren't added for it."]}}